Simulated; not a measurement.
{"formula": "Ag2BAsS4", "space_group": "Pmn2_1", "property": "elastic stiffness", "method": {"name": "r²SCAN, from the stresses under small strains with the atoms relaxed, at 0 K", "program": "dft", "known_error": "In our tests of r²SCAN on semiconductors and insulators without moments, the bulk modulus was typically 6% from the measured one (167 crystals), and the shear modulus 4%, mostly too high (57)."}, "notes": ["The remaining notes are on the crystal's structure and ground state.", "r²SCAN puts Cu's and Ag's filled d levels too high, so such a compound's gap is typically 0.6 to 1.1 eV too narrow, and can close."], "caution": "Some of these results are doubtful; see the notes after them.", "structure": {"cell": {"a": 8.198, "b": 6.496, "c": 5.89}, "sites": [["Ag", "4b", 0.2508, 0.1722, 0], ["B", "2a", 0, 0.6462, 0.0106], ["As", "2a", 0, 0.3116, 0.5242], ["S", "2a", 0, 0.3684, 0.1333], ["S", "2a", 0, 0.6351, 0.6691], ["S", "4b", 0.194, 0.7908, 0.0847]], "relaxed_in": "r²SCAN", "starting_structure": "a calculated one from the Alexandria database"}, "values": {"bulk_modulus_GPa": null, "shear_modulus_GPa": null, "young_modulus_GPa": null, "poisson_ratio": null, "elastically_stable": null, "elastic_constants_GPa": null, "density_g_per_cm3": 4.55}, "ground_state": {"method": "r²SCAN", "program": "dft", "energy_above_hull_meV_per_atom": 91, "magnetic_order": "none"}, "notes_on_the_results": {"notes": ["A strain of about 1% moves atoms by up to 0.16 Å, too far for the stresses to be taken as linear in it, so there are no reliable elastic constants. The crystal is very soft along that motion, or unstable. Atoms of the site As move furthest, one of them roughly along a, under the strain ε₃ = +1%, ε₆ = −1.5% (x along a and y in the plane of a and b).", "A linear fit to the stresses all the same gives, in GPa, C₁₁ = 130, C₁₂ = 32.2, C₁₃ = 34.4, C₂₂ = 78.4, C₂₃ = 39.7, C₃₃ = 106, C₄₄ = 3.6, C₅₅ = −0.5, C₆₆ = −1.8 (atoms relaxed under strains of about 1%, x along a and y in the plane of a and b). By those the crystal would be mechanically unstable, but such a fit can't show that it is. These numbers may be far off, and don't count as results."]}, "run_times": {"this_property": ["r²SCAN relaxation in a fixed cell for the elastic constants, 6 runs (16 atoms, 72 k-points): from 21 s (7 steps) to 83 s (8 steps) on 16 vCPUs, summing to 4.5 min."]}}